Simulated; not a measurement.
{"formula": "Zr2PtGa", "space_group": "P2_1/m", "property": "Bader charges", "method": {"name": "r²SCAN, with Bader's analysis of the density", "program": "our DFT code", "known_error": "In our tests on over 100 crystals, our DFT code's and VASP's mean charges of an element differed by 0.01 e in the median, and by about 0.3 e at most, in perchlorates, where our DFT code's match a calculation with all the electrons."}, "notes": ["Sites are numbered by element in the order of the structure's list, and are given only where an element's atoms differ by 0.05 e or more.", "A Bader charge is not an oxidation state: in a salt it's usually smaller, and in an alloy it also counts how the atoms share the space.", "Our own script averages the atoms' charges, and gives any maximum of the density on a bond between two like atoms of a non-metal or metalloid to those atoms.", "Electrons between the atoms, as in an electride, count as an atom's unless the density has a maximum there.", "The values leave out spin–orbit coupling."], "values": {"mean_charges_e": {"Zr": 1.59, "Pt": -2.23, "Ga": -0.96}, "charges_of_unlike_sites_e": {"Zr1": 1.63, "Zr2": 1.55}, "mean_basin_volumes_Å3": {"Zr": 15.0, "Pt": 26.9, "Ga": 20.6}}, "structure": {"cell": {"a": 5.541, "b": 4.11, "c": 7.269, "beta": 110.66}, "sites": [["Zr", "2e", 0.2015, 0.25, 0.4311], ["Zr", "2e", 0.2196, 0.25, 0.9187], ["Pt", "2e", 0.6551, 0.25, 0.2969], ["Ga", "2e", 0.6753, 0.25, 0.7909]], "relaxed_in": "r²SCAN", "starting_structure": "a calculated one from the Alexandria database"}, "ground_state": {"method": "r²SCAN", "program": "our DFT code", "energy_above_hull_meV_per_atom": 79, "magnetic_order": "none"}, "run_times": {"this_property": ["Our DFT code, r²SCAN single point with Bader charges (8 atoms, 560 k-points): 14 s on 16 vCPUs (AMD EPYC)."]}}